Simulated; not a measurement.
{"formula": "K2MnF5", "space_group": "C2/c", "property": "band gap", "method": {"name": "HSE06, without phonons or spin–orbit coupling", "program": "dft", "known_error": "In our tests on 44 magnetic insulators of 3d metals, HSE06 missed the measured gap, mostly an edge of absorption, by 0.7 eV on average, and was usually too wide."}, "notes": ["Excitations within a partly filled d shell can absorb light far below this gap.", "Coordinates of k are in the reciprocal axes of the conventional cell.", "The remaining notes are on the crystal's structure and ground state.", "r²SCAN+U can choose the wrong magnetic order, or give one to a crystal that really has none."], "values": {"band_gap_eV": 4.04, "gap_type": "indirect, but nearly direct", "valence_top_at": "zone-boundary point k = (0.5, 0.5, −0.5)", "conduction_bottom_at": "zone-boundary point k = (0.5, 0.5, 0)", "least_direct_gap_eV": 4.06, "least_direct_gap_at": "zone-boundary point k = (0.5, 0.5, −0.5)", "sizes_of_the_largest_moments_within_atomic_spheres_μB": {"Mn": 3.29}}, "structure": {"cell": {"a": 11.673, "b": 5.738, "c": 8.243, "beta": 110.03}, "sites": [["K", "8f", 0.1638, 0.4608, 0.3318], ["Mn", "4a", 0, 0, 0], ["F", "4e", 0, 0.102, 0.25], ["F", "8f", 0.1177, 0.2333, 0.589], ["F", "8f", 0.1253, 0.2131, 0.0316]], "relaxed_in": "r²SCAN+U (U = 1.7 eV on Mn)", "starting_structure": "a calculated one from the Alexandria database"}, "ground_state": {"method": "r²SCAN+U", "program": "dft", "energy_above_hull_meV_per_atom": 0, "band_gap_eV": 2.22, "magnetic_order": "antiferromagnetic"}, "run_times": {"this_property": ["HSE06 single point with band energies (16 atoms, 30 k-points, bands at 4 k-points, spin-polarised): 50 s on 16 vCPUs (Intel Xeon)."]}}